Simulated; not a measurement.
{"formula": "SmYNBr3", "space_group": "C2/m", "property": "refractive index and optical absorption", "method": {"name": "r²SCAN+rVV10 by independent particles, moved to HSE06's gap, without excitons, local fields, phonons or spin–orbit coupling", "program": "our DFT code", "known_error": "We have no test with 4f electrons held in the core, and in our tests on 54 other crystals with direct gaps over 1.2 eV, it missed the refractive index measured below the gap by 3% on average."}, "notes": ["Local fields would lower the index and the absorption most for light polarised perpendicular to its layers. In our tests on four layered semiconductors, that index less the one within the layers was 0.2 to 0.6 too high, so a large birefringence may be half the real one, and a small one many times too small or of the wrong sign. The 4f electrons of Sm are held in the core, so every transition from or to them is missing, and the real crystal can absorb light below these onsets.", "The onsets share the error of HSE06's gap. In our tests on six semiconductors with 4f electrons in the core, HSE06's gap was narrower than the measured one, mostly an edge of absorption, by 0.35 eV on average and by up to 0.6.", "Coordinates of k are in the reciprocal axes of the conventional cell.", "The remaining notes are on the crystal's structure and ground state.", "Sm is calculated as trivalent, with its 4f electrons held in the core, so their moment and levels are left out. Its PAW file is pslibrary's, regenerated with an added f projector that was set by agreement with VASP.", "Sm's empty 4f level may really lie below the conduction band, and narrow the gap.", "The gap in r²SCAN+rVV10 is usually too narrow, unless a real 4f level lies inside it."], "values": {"refractive_index_at_long_wavelengths": 2.07, "electronic_permittivity": 4.3, "refractive_index_at_589_nm": 2.14, "refractive_index_at_589_nm_by_polarisation": {"at 21° from a": 2.1, "along b": 2.14, "at 52° from c": 2.17}, "birefringence_at_long_wavelengths": 0.06, "birefringence_at_589_nm": 0.071, "abbe_number": 22, "onset_of_direct_absorption_at_1_per_μm_eV": 3.37, "onset_above_band_gap_eV": 0.59, "onset_of_direct_absorption_at_10_per_μm_eV": 4.83, "direct_absorption_at_589_nm_per_μm": 0, "efficiency_of_an_ideal_solar_cell_0.5_μm_thick_by_direct_absorption_percent": 1.3}, "structure": {"cell": {"a": 16.862, "b": 3.911, "c": 11.082, "beta": 120.78}, "sites": [["Sm", "4i", 0.1348, 0, 0.2871], ["Y", "4i", 0.4191, 0, 0.0442], ["N", "4i", 0.4276, 0, 0.8488], ["Br", "4i", 0.0513, 0, 0.7439], ["Br", "4i", 0.2241, 0, 0.1146], ["Br", "4i", 0.3396, 0, 0.4843]], "relaxed_in": "r²SCAN+rVV10", "starting_structure": "a calculated one from the Open Quantum Materials Database"}, "ground_state": {"method": "r²SCAN+rVV10", "program": "our DFT code", "energy_above_hull_meV_per_atom": 3, "magnetic_order_without_4f_moments": "none"}, "notes_on_the_results": {"notes": ["Every transition is moved up by 0.71 eV, which makes the least direct gap 3.33 eV, as in HSE06. The band gap in HSE06 is 2.78 eV, and without phonons nothing is absorbed between the two.", "The transition across r²SCAN+rVV10's least direct gap, at a point near k = (0.69, 0, −0.06), is weak: its Kane energy 2|p|²/m is 0.07 eV, as a mean over polarisations. The first transition at that point whose mean Kane energy is 1 eV or more lies 2.89 eV higher.", "Some polarisation reaches 1 per μm at 3.33 eV, and at 3.55 eV all of them do, a spread of 0.22 eV. The first polarisation lies at 9° from a and the last nearly perpendicular to the ab plane, 89° apart.", "Up to 10 eV, the mean ε₂, smoothed by 0.1 eV, has peaks of 0.96 at 4.2 eV and 6.9 at 8.5 eV.", "Sunlight (AM1.5G) offers 3.2 mA/cm² above the band gap of 2.78 eV, of which a film 500 nm thick on a mirror, with no reflection at its front, absorbs 0.6 by direct transitions. With only the radiative loss of a perfect absorber with that gap, a film's efficiency would be 1.3%. With so indirect a gap a real film also absorbs with a phonon's help, as silicon does, and could be far more efficient."]}, "run_times": {"this_property": ["Our DFT code, HSE06 single point with band energies (12 atoms, 36 k-points, bands at 4 k-points): 3.2 min on 16 vCPUs (Intel Xeon).", "Our DFT code, r²SCAN+rVV10 single point with independent-particle optics (12 atoms, 60 k-points, 15-point k-mesh for the optics, 125 bands, k·p interpolation between the k-points): 2.0 min on 4 vCPUs (Intel Xeon).", "Our DFT code, r²SCAN+rVV10 single point with independent-particle optics (12 atoms, 60 k-points, 1 k-point for the optics, 45 empty bands): 50 s on 4 vCPUs (Intel Xeon).", "Together these used 63 vCPU-minutes."]}}